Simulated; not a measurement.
{"subject": "Diffusion of one V adatom on Si(100)-(2×1), with one OH and one H on each dimer, and every OH on the same side of the row", "series": ["Adatoms on Si(100)-(2×1), with one OH and one H on each dimer, and every OH on the same side of the row, in which the adatom changes"], "substrate": "The cell has H₂₄O₄Si₅₆ and one adatom, in 10.87 × 10.87 Å at 90°, and is 26.5 Å high. The slab was cut from the bulk crystal, with 7 atomic layers and an H-capped back. The lowest 2 layers and their H are held. The best arrangements from annealing with the learned potential PET-MAD-S were at most 0.01 eV lower in DFT. Its lattice constants are r²SCAN+rVV10's. The clean slab was relaxed in each semilocal method, also from one random shake, which found nothing lower by over 0.02 eV.", "method": {"r²SCAN+rVV10": "Plane-wave PAW in the DFT code, with a cutoff of 570 eV (the middle of a smooth one), 2 × 2 k-points shifted off Γ, Gaussian smearing of 0.01 eV extrapolated to zero, and a dipole correction. Spin is collinear, with a free moment. Each site and saddle is converged to 0.03 eV/Å on DFT's own forces, and each saddle's DFT curvature along its path is negative or nearly zero, unless a doubt says otherwise. Forces had an SCF tolerance of 1e-6 eV an atom, which is looser than the default. Each energy had the default, and the program's search for lower electronic states.", "rev-vdW-DF2": "Converged in the same way in the same cell, with a cutoff of 510 eV. Its points began at r²SCAN+rVV10's, and it had no search of its own for other sites or paths.", "PBEsol": "Converged in the same way in the same cell, with a cutoff of 510 eV. Its points began at r²SCAN+rVV10's, and it had no search of its own for other sites or paths.", "HSE06+D3(BJ)": "Single points on r²SCAN+rVV10's structures, at 510 eV, with the search for lower electronic states. D3 has its published weights, under which its coefficients can jump along a path, so the barriers are HSE06's without it. Only each route's highest saddle was repeated.", "search": "The learned potential PET-OMat-S v1.0.0, corrected to this case's 795 r²SCAN+rVV10 points, proposed the structures. From 25 unlike places it found 41 sites and traced 205 paths between sites. Exchange with the surface's atoms isn't covered. Every energy here is DFT's, but which sites a saddle joins, and the stability of each point in other directions, rest on that corrected potential. Two uncorrected potentials also relaxed starts on and between the surface's caps. DFT tried 4 proposals of theirs, which gave a site under the lowest until then. Routes that stop at a minimum beneath the surface weren't sought.", "left_out": "The energies have no zero-point or thermal part, and no spin–orbit coupling. The cell is neutral, and the surface has no defects but those named."}, "known_errors": ["Against 87 measured barriers on flat faces, mostly of metals, r²SCAN+rVV10's median error is 26% (0.08 eV), more often too high than too low, which misses our mark of 20%. Between cases that share an adatom or a substrate and differ by over 0.1 eV, it has the right order in 169 of 186 pairs, with a mean error of 47% of the mean difference. The measurements have errors too, and those of different laboratories sometimes differ severalfold. Only 9 of them aren't on metals (Ge(001), Si(001), TiO2(110), graphene), and there the median error is 31% (0.09 eV), or 26% in PBEsol.", "Against 26 measured adsorption energies of metal atoms, nearly all on metals, r²SCAN+rVV10's median error is 26% (0.53 eV; always guessing the measured median gives 15%), and it binds too strongly in 21. That misses our mark of 10%.", "A harder search from other starts, begun on another potential, was made for 19 random cases of this sort (4 slower ones, on the less symmetric faces above all, had not ended, and may do worse). It changed 1 of 18 barriers by over 0.03 eV (+0.12 eV), and 3 more had a value in only one of the searches. Rearranged structures are only met by chance, and it met one over 0.1 eV below the usual search's lowest in 4 of those cases. In one its lowest site was 0.1 eV (3%) lower.", "Thicker or wider slabs of this sort weren't tried with an adatom."], "meanings": "An adsorption energy is from the clean slab and the free atom, and is negative where the atom binds. A barrier for hopping is the highest saddle on the lowest route that was found from the adatom's lowest site to a copy of it, less that site's energy. A structure counts as rearranged, and not as a site, if an atom of the slab has left its place, or if the adatom lies over 2 Å below where it would touch the slab from above (by covalent radii). The capping O isn't counted in that height, so a site may lie between the caps or under them. At a site no such O has come off the slab. Hydrogen isn't counted in that height, and at a site the hydrogens may have turned, and one may have left its atom, by up to 4.2 Å.", "doubts": ["Some of these results are doubtful; see the notes after them."], "energies_eV": {"adsorption energy": {"r²SCAN+rVV10": -3.571, "rev-vdW-DF2": -3.68, "PBEsol": -3.922, "HSE06+D3(BJ)": -3.323}, "adsorption energy in the rearranged structure": {"r²SCAN+rVV10": -4.34}}, "not_found": ["r²SCAN+rVV10 has no barrier for hopping in the easiest direction, as its search ended with no route whose site and highest saddle it had both matched to converged ones."], "agreement_between_methods": ["The adsorption energy spans 0.599 eV among these 4 methods, or 17% of their mean size.", "They agree on the sign of each energy that more than one of them gives."], "sites_and_saddles_in_r²SCAN+rVV10": {"lowest site": {"nearest_neighbours_A": "1 H at 1.70, 1 O at 1.88, 1 O at 2.06", "height_over_the_clean_slab's_outermost_atom_A": -0.62, "most_displaced_atom_of_the_slab_but_any_H_that_keeps_its_bond": "H, by 3.44 Å, with its neighbours 1 V at 1.70 Å", "adatom's_Bader_charge_e": 1.32, "adatom's_Hirshfeld_moment_muB": 2.52, "cell's_moment_muB": 3.0, "highest_filled_and_lowest_empty_level_at_the_sampled_k_points_from_the_vacuum_eV": {"r²SCAN+rVV10": [-4.4, -3.78], "HSE06+D3(BJ)": [-4.87, -3.71]}, "atoms_around_the_adatom_A": "V 0.00 0.00 0.00; H -1.04 0.66 1.16; O 1.78 0.57 0.13; O -0.77 -1.91 0.04; Si 2.36 0.19 -1.35; Si 0.51 -0.71 -2.62; H -1.37 -2.34 0.67; Si -0.40 -2.58 -1.50; H -1.04 3.54 0.01; H -3.77 0.81 0.01; Si -0.92 0.69 -3.88; Si -2.33 2.10 -2.60"}, "rearranged structure": {"energy_over_the_lowest_site_eV": -0.769, "nearest_neighbours_A": "2 H at 1.63, 2 O at 1.77", "height_over_the_clean_slab's_outermost_atom_A": -0.09, "most_displaced_atom_of_the_slab_but_any_H_that_keeps_its_bond": "H, by 3.15 Å, with its neighbours 1 V at 1.63 Å", "adatom's_Bader_charge_e": 1.78, "adatom's_Hirshfeld_moment_muB": 1.0, "cell's_moment_muB": 1.0, "highest_filled_and_lowest_empty_level_at_the_sampled_k_points_from_the_vacuum_eV": {"r²SCAN+rVV10": [-5.47, -4.0]}, "atoms_around_the_adatom_A": "V 0.00 0.00 0.00; H -0.33 0.34 1.56; H -1.06 1.06 -0.64; O -0.73 -1.55 -0.42; O 1.56 0.72 -0.43; Si 2.19 0.45 -1.96; Si -0.48 -2.21 -1.95; Si 0.43 -0.46 -3.26; H -1.16 3.86 -0.50; H -3.90 1.14 -0.51"}}, "clean_surface": {"band_edges_on_a_Γ_centred_2x2_mesh_from_the_vacuum_eV": {"r²SCAN+rVV10": [-4.86, -3.55], "HSE06+D3(BJ)": [-5.15, -3.41]}, "the_same_at_the_k_points_of_the_adatom's_runs,_which_can_miss_the_edges": {"r²SCAN+rVV10": [-4.92, -3.38], "HSE06+D3(BJ)": [-5.21, -3.23]}}, "free_atom": {"moment_muB": {"r²SCAN+rVV10": 5.0, "rev-vdW-DF2": 5.0, "PBEsol": 5.0, "HSE06+D3(BJ)": 5.0}, "has_fractional_occupations_in": ["rev-vdW-DF2", "PBEsol"], "note": "Each is that method's lowest state, while the real atom has 3 unpaired electrons (by ASE's table)."}, "notes_on_the_results": {"doubts": ["The search in r²SCAN+rVV10 stopped at its limit of paths or time, with rival routes untraced, so a barrier may be too high.", "The search met a structure in which the atom has gone beneath the surface, or displaced or reacted with its atoms, and which is 0.77 eV lower in r²SCAN+rVV10. So any barriers are those of a metastable adatom, and the barrier to that structure, which wasn't calculated, may be lower.", "At the lowest site one O–H bond has gone from 0.96 to 3.01 Å, with that H 1.70 Å from the adatom. So the adsorption energy includes a partial or whole reaction with the surface, and a hop may break and remake such bonds.", "At the rearranged structure an atom far from the adatom has moved by 0.4 Å, so its energy probably depends on the cell's size."]}, "run_times": ["r²SCAN+rVV10 relaxation of a clean slab (84 atoms): 84 s on 16 vCPUs (AMD EPYC).", "search for sites and paths on the learned potential PET-OMat-S v1.0.0 (85 atoms): 4,355 s on 8 vCPUs (AMD EPYC).", "r²SCAN+rVV10 single points that steer the search in the DFT code, 91 runs (85 atoms): 58 to 524 s each on 16 vCPUs (AMD EPYC, AMD EPYC 9755, Intel Xeon, Intel Xeon 6975P-C).", "search for sites and paths on the learned potential PET-OMat-S v1.0.0, corrected to the DFT points so far, 18 runs (85 atoms): 2,277 to 10,654 s each on 16 vCPUs (AMD EPYC, Intel Xeon).", "r²SCAN+rVV10 points that settle a minimum, and its search for lower states, in the DFT code, 10 runs (85 atoms): 470 to 1,536 s each on 16 vCPUs (AMD EPYC, Intel Xeon).", "r²SCAN+rVV10 points that settle a saddle, and its search for lower states, in the DFT code, 10 runs (85 atoms): 160 to 1,712 s each on 16 vCPUs (AMD EPYC, Intel Xeon).", "search for sites between the caps, on the learned potential PET-OMat-S v1.0.0 (85 atoms): 186 s on 16 vCPUs (AMD EPYC).", "search for sites between the caps, on the learned potential PET-MAD-S v1.6.0 (85 atoms): 265 s on 16 vCPUs (AMD EPYC).", "r²SCAN+rVV10 single points that steer the search in the DFT code, 77 runs (85 atoms): 11 to 36 s each on one H100.", "r²SCAN+rVV10 points that settle a minimum, and its search for lower states, in the DFT code, 24 runs (85 atoms): 43 to 109 s each on one H100.", "r²SCAN+rVV10 points that settle a saddle, and its search for lower states, in the DFT code, 22 runs (85 atoms): 30 to 160 s each on one H100.", "r²SCAN+rVV10 single point of a clean slab, with the search for lower states, in the DFT code (84 atoms): 50 s on 16 vCPUs (AMD EPYC).", "r²SCAN+rVV10 states of a free atom in the DFT code (1 atoms): 83 s on 8 vCPUs (AMD EPYC).", "r²SCAN+rVV10 single point of a clean slab, for its band edges, in the DFT code (84 atoms): 11 s on one H200.", "rev-vdW-DF2 relaxation of a clean slab, 2 runs (84 atoms): 27 to 84 s each on 16 vCPUs (AMD EPYC).", "rev-vdW-DF2 points that settle a minimum, and its search for lower states, in the DFT code, 2 runs (85 atoms): 35 to 47 s each on one H100.", "PBEsol relaxation of a clean slab, 2 runs (84 atoms): 25 to 59 s each on 16 vCPUs (AMD EPYC, Intel Xeon).", "PBEsol points that settle a minimum, and its search for lower states, in the DFT code, 2 runs (85 atoms): 40 to 50 s each on one H100.", "rev-vdW-DF2 single point of a clean slab, with the search for lower states, in the DFT code (84 atoms): 55 s on 16 vCPUs (AMD EPYC).", "rev-vdW-DF2 states of a free atom in the DFT code (1 atoms): 82 s on 8 vCPUs (AMD EPYC).", "PBEsol single point of a clean slab, with the search for lower states, in the DFT code (84 atoms): 62 s on 16 vCPUs (AMD EPYC).", "PBEsol states of a free atom in the DFT code (1 atoms): 27 s on 8 vCPUs (AMD EPYC).", "HSE06+D3(BJ) single point of a clean slab, with the search for lower states, in the DFT code (84 atoms): 31 s on one H100.", "HSE06+D3(BJ) states of a free atom in the DFT code (1 atoms): 191 s on 8 vCPUs (Intel Xeon).", "HSE06+D3(BJ) single point of a clean slab, for its band edges, in the DFT code (84 atoms): 13 s on one H100.", "HSE06+D3(BJ) single points, with the search for lower states, in the DFT code (85 atoms): 29 s on one H100."]}